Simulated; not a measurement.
{"formula": "C32H16GeI2N8", "space_group": "P-1", "property": "orbital make-up of the electronic states", "method": {"name": "r²SCAN+rVV10, with Löwdin's projections of the states", "program": "our DFT code", "known_error": "In our tests on 61 crystals, our DFT code and VASP agreed within 0.05 eV on a centre and 1 point on a share nine times in ten, but another choice of orbitals often changes a share by 10 to 60% of itself, and typically moves a centre by 0.1 eV, or by 0.3 for an early metal's d and 0.7 for a metal's p."}, "notes": ["Our DFT code projects the states on free atoms' orbitals, made orthogonal by Löwdin's method, and our own script averages over energy, so counts and shares are approximate.", "A shell's centre is the mean energy of the middle 80% of its filled states, over all its element's atoms, and its marks are the means around their 10% and 90% points. Its count includes its share of the bonds, so a formally empty shell has one too.", "Energies are from the valence-band top, and states are counted down to −12 eV, or −17 for Ge 4s. A shell may have gaps between its marks, so its centre is a mean and needn't be a level. Weight in a distant band can pull a mark far out, and the centre too.", "The shares of the highest filled and the lowest empty state are means over any states that are degenerate with them. Those within 0.3 eV can differ, since a flatter band nearby can outweigh that state.", "The rest of the states lies in shells that aren't named, such as most elements' outer s, or in no orbital, as between the atoms.", "These states are calculated without spin–orbit coupling, which would split I 5p."], "caution": "The crystal's structure or ground state is in some doubt; see the notes after the results.", "values": {"filled_shells": {"Ge 4s": {"electrons_per_atom": 0.9, "centre_eV": -10.59, "lower_mark_eV": -13.8, "upper_mark_eV": -6.4}, "Ge 4p": {"electrons_per_atom": 1.7, "centre_eV": -6.46, "lower_mark_eV": -11.8, "upper_mark_eV": -3.1}, "C 2p": {"electrons_per_atom": 2.7, "centre_eV": -5.53, "lower_mark_eV": -10.2, "upper_mark_eV": -1.7}, "N 2p": {"electrons_per_atom": 3.5, "centre_eV": -5.08, "lower_mark_eV": -10.2, "upper_mark_eV": -1.7}, "H 1s": {"electrons_per_atom": 0.7, "centre_eV": -6.27, "lower_mark_eV": -10.3, "upper_mark_eV": -3.7}, "I 5p": {"electrons_per_atom": 5.4, "centre_eV": -1.17, "lower_mark_eV": -2.9, "upper_mark_eV": -0.6}}, "shares_within_0.3_eV_of_the_valence_band_top_percent": {"C 2p": 98, "I 5p": 1, "N 2p": 1, "the rest": 1}, "shares_within_0.3_eV_of_the_conduction_band_bottom_percent": {"C 2p": 71, "N 2p": 25, "I 5p": 2, "the rest": 2}, "shares_of_the_highest_filled_state_percent": {"C 2p": 97, "N 2p": 1, "I 5p": 1, "the rest": 1}, "shares_of_the_lowest_empty_state_percent": {"C 2p": 72, "N 2p": 25, "I 5p": 1, "the rest": 2}}, "structure": {"cell": {"a": 7.377, "b": 8.567, "c": 11.4, "alpha": 72.72, "beta": 77.59, "gamma": 86.34}, "sites": [["Ge", "1a", 0, 0, 0], ["C", "2i", 0.0033, 0.2176, 0.1613], ["C", "2i", 0.0267, 0.67, 0.6481], ["C", "2i", 0.061, 0.7785, 0.7105], ["C", "2i", 0.1055, 0.7063, 0.5208], ["C", "2i", 0.1736, 0.9166, 0.6481], ["C", "2i", 0.1786, 0.0021, 0.7391], ["C", "2i", 0.1891, 0.3136, 0.9633], ["C", "2i", 0.2175, 0.845, 0.4583], ["C", "2i", 0.254, 0.9515, 0.5212], ["C", "2i", 0.2626, 0.2237, 0.7929], ["C", "2i", 0.3155, 0.4315, 0.8693], ["C", "2i", 0.3614, 0.3747, 0.7634], ["C", "2i", 0.3934, 0.574, 0.8711], ["C", "2i", 0.4374, 0.399, 0.3425], ["C", "2i", 0.4868, 0.4572, 0.6569], ["C", "2i", 0.4832, 0.3416, 0.2365], ["N", "2i", 0.0717, 0.9177, 0.8525], ["N", "2i", 0.1184, 0.3259, 0.0764], ["N", "2i", 0.1617, 0.19, 0.9141], ["N", "2i", 0.2698, 0.1397, 0.7122], ["H", "2i", 0.0588, 0.4375, 0.3024], ["H", "2i", 0.0814, 0.6267, 0.4673], ["H", "2i", 0.2761, 0.8683, 0.3589], ["H", "2i", 0.3417, 0.0578, 0.4738], ["H", "2i", 0.3397, 0.3312, 0.4249], ["H", "2i", 0.3594, 0.6173, 0.9533], ["H", "2i", 0.4195, 0.2303, 0.2377], ["H", "2i", 0.4746, 0.5921, 0.422], ["I", "2i", 0.2767, 0.8341, 0.1047]], "relaxed_in": "r²SCAN+rVV10", "starting_structure": "a measured one from the Crystallography Open Database"}, "ground_state": {"method": "r²SCAN+rVV10", "program": "our DFT code", "energy_above_hull_meV_per_atom": 220, "magnetic_order": "none"}, "notes_on_the_results": {"notes": ["What a shell has below the lowest energy that is counted, as in the 2s bands of N, O and F, is left out, so its count can be short. That limit may run through a band here, so the marks and centres of Ge 4p, C 2p, N 2p and H 1s may depend on it.", "The remaining notes are on the crystal's structure and ground state.", "In our tests on crystals of molecules, so narrow a gap in r²SCAN+rVV10 was typically 25 to 40% narrower than HSE06's, which may itself be too narrow."]}, "run_times": {"this_property": ["Our DFT code, r²SCAN+rVV10 single point with density of states (59 atoms, 36 k-points, 336-point k-mesh for the density of states): 2.0 min on 16 vCPUs (AMD EPYC)."]}}